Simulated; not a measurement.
{"step": "Ti(NH)I2* → Ti(NH)I* + I*", "face": "TiN(100)", "about": "Part of a network of reactions for the thermal atomic layer deposition of TiN on itself. The slab was cut from the crystal at rev-vdW-DF2's lattice (a = 4.230 Å), and is 6.4 Å thick, with its lowest 50% of atoms held and N and Ti outermost. In rev-vdW-DF2 it had the lowest surface energy of 6 endings with the film's own formula, of 6 low-index faces that aren't polar, each in its smallest cell. In rev-vdW-DF2's tests of this slab with Cl, CO and an adatom, a finer k-mesh than the energies' moved an energy of adsorption by up to 0.03 eV (1.4%), a wider cell (where the site was the same) by 0.010 eV (0.5%), and more held layers by 0.12 eV (6.2%), where the percentages are of those energies' mean size. Its low work function can bring the program's warning of density in the vacuum, but 7.5 Å more vacuum moved the energies of NH₃, NH₂ and Br by under 0.001 eV (0.1% of their binding). Vibrations are taken on a rigid slab, so by the reduced mass the stretch of a bond to one of its N, other than H's, can be a quarter or more too low.", "method": "Plane-wave PAW DFT in our DFT code. rev-vdW-DF2 made the structures and vibrations, from starts that learned potentials proposed, and r²SCAN+rVV10, optB88-vdW and RPBE are single points on those structures. optB88-vdW is close kin to rev-vdW-DF2, so their agreement shows little, and RPBE has no dispersion, so it binds large fragments too weakly. A star marks what is adsorbed. Each fragment is alone in its cell on a clean face, where a film that grows is crowded and rough. Energies are electronic, with no zero-point energy unless they say so. The slab is Ti48N48, with its lowest 48 atoms held, in a cell of 1.07 nm² by 22.5 Å, with a dipole correction. Its k-mesh is 2×2 shifted for structures and 3×3 for energies, which are extrapolated from a Gaussian smearing of 0.2 eV. Each energy had a search for lower electronic states. rev-vdW-DF2's also tested for a magnet, and the other methods have spin only where it found one. Wavenumbers are with the slab held still, so by the reduced mass the stretch of a bond to one of its atoms is too low, by up to about half where that atom is much the lighter. Reactants and products are each at their lowest found, and apart, from runs that aren't among those timed here. Atoms count as bonded within 1.22 times the sum of their covalent radii plus 0.1 Å, and hollows of different stacking aren't told apart.", "search": "The learned potential PET-MAD began 18 scans and 40 guesses with the bonds half made, and refined the lowest, which it also tried at 24 other places. Another learned potential climbed from 32 copies of the lowest tops. DFT tried 2 of the lowest paths, and a lower one may exist. Moves between sites and conformers are taken to be faster than the step. One calculator jumped between all these structures, which is the likely cause of any warning on its trajectory's energy.", "known_errors": ["Against 15 barriers of small molecules on Ru, Rh, Ir and NiAl, derived from measurements (three are those of functionals that match molecular beams, one of them RPBE), the mean absolute error was 0.41 eV (46% of the mean size) in rev-vdW-DF2, 0.50 (55%) in r²SCAN+rVV10, 0.35 (39%) in optB88-vdW and 0.16 (18%) in RPBE. On average rev-vdW-DF2 put the 7 from the gas 0.56 eV (77%) too low, the 5 splittings on the surface 0.29 eV (31%) too low and the 3 recombinations 0.28 eV (22%) too high. In rev-vdW-DF2, 29 differences between them of over 0.2 eV (0.87 on average) were 58% off, and 86% had the right sign. So rev-vdW-DF2 missed our pass mark (0.2 eV and 25%, with differences under 50% off and 85% right in sign). RPBE met it. Trends between faces are barely tested. No measured case had a halogen, a precursor or a large ligand, or was on Mo or a silicide.", "In all 26 whole reactions that were checked against tabulated enthalpies (of metal halides, carbonyls and RuO₄), all four methods put the way from the gaseous precursor to the film too far uphill, by a mean 1.6 to 1.9 eV a molecule (47% to 57% of the mean size). Their spread doesn't show this error, and how it's shared among the steps is unknown.", "A random 162 steps were searched again on PET-MAD alone, about three times as hard and from another seed. In rev-vdW-DF2 its top was over 0.1 eV lower (about 14% of a typical barrier) in 24, and that much higher in 11. Only 10 of the lower ones were converged saddles that lead to the products, and those were at most 0.5 eV lower.", "As a test of the program alone, VASP made r²SCAN+rVV10 single points on the same structures for 1099 steps of smaller fragments without spin. Its barriers differed from our DFT code's by a mean 0.004 eV (0.6% of their mean size), and by at most 0.03."], "outcome": "In DFT a rough band between a minimum of the reactants and one of the products showed no saddle above both, so the top is the highest minimum on it.", "top_above_the_reactants_eV": {"rev-vdW-DF2": 0.88, "r²SCAN+rVV10": 0.73, "optB88-vdW": 0.83, "RPBE": 0.8, "range": "0.15 eV, 19% of their mean size (0.15 eV without RPBE)"}, "reaction_energy_eV": {"rev-vdW-DF2": 0.84, "r²SCAN+rVV10": 0.69, "optB88-vdW": 0.79, "RPBE": 0.68, "range": "0.16 eV, 21% of their mean size (0.15 eV without RPBE)", "signs": "agree"}, "rates": {"about": "By transition-state theory, at kT/h over the highest in free energy of the top and the two sides, with no tunnelling, diffusion or count of equivalent paths. Where two fragments meet, a constant is per site, and is to be multiplied by both coverages. The adsorbate's atoms vibrate harmonically on a rigid slab, with imaginary modes and those under 50 cm⁻¹ raised to that, which understates the entropy of what is loosely bound.", "°C": [200, 300, 400], "forward": {"rev-vdW-DF2_zero_point_change_to_the_top_eV": -0.01, "rev-vdW-DF2_prefactor_over_the_top_at_300_°C_per_s": "2.7e+13", "log10_rate_constant_per_s": {"rev-vdW-DF2": [4.0, 5.7, 6.9], "r²SCAN+rVV10": [5.6, 7.1, 8.1], "optB88-vdW": [4.5, 6.2, 7.3], "RPBE": [4.8, 6.4, 7.5], "range": [1.6, 1.4, 1.2], "range_without_RPBE": [1.6, 1.4, 1.2]}}, "backward": {"rev-vdW-DF2_zero_point_change_to_the_top_eV": 0.0, "rev-vdW-DF2_prefactor_over_the_top_at_300_°C_per_s": "1.1e+13", "log10_rate_constant_per_s": {"rev-vdW-DF2": [12.4, 12.6, 12.7], "r²SCAN+rVV10": [12.5, 12.7, 12.8], "optB88-vdW": [12.5, 12.7, 12.8], "RPBE": [11.6, 11.9, 12.2], "range": [0.9, 0.8, 0.6], "range_without_RPBE": [0.1, 0.1, 0.1]}}}, "in_rev-vdW-DF2": {"apart": {"Ti(NH)I2*": "Ti to 1 N and 4 Ti; I to 1 Ti (×2); N to 1 Ti", "Ti(NH)I*": "Ti to 1 N and 4 Ti; I to 1 Ti; N to 1 Ti", "I*": "I to 1 Ti"}, "along_the_path": {"before": {"eV_against_the_top_on_the_structures_mesh": -0.71, "parting_Ti1–I3_Å": 2.69, "bonded": "Ti to 1 N and 4 Ti; I to 1 Ti (×2); N to 1 Ti"}, "top": {"eV_against_the_top_on_the_structures_mesh": 0.0, "parting_Ti1–I3_Å": 4.57, "bonded": "Ti to 1 N and 4 Ti; I to 1 Ti (×2); N to 1 Ti"}, "after": {"eV_against_the_top_on_the_structures_mesh": 0.0, "parting_Ti1–I3_Å": 4.57, "bonded": "Ti to 1 N and 4 Ti; I to 1 Ti (×2); N to 1 Ti"}}, "at_the_top": {"bonds_to_the_slab_Å": {"Ti1–N(s)": [1.93], "Ti1–Ti(s)": [2.81, 3.03, 3.04, 3.1], "I2–Ti(s)": [3.06], "I3–Ti(s)": [2.79], "N4–Ti(s)": [2.05]}, "own_bonds_Å": {"Ti1–I2": 2.7, "Ti1–N4": 1.82, "N4–H5": 1.02}, "bader_charge_e": -0.74, "bader_charges_e": {"Ti1": 1.41, "I2": -0.61, "I3": -0.6, "N4": -1.32, "H5": 0.37}, "work_function_eV": {"clean": 3.17, "with_it": 4.45}, "d_band_centre_of_the_bonded_atoms_when_clean_eV": 0.79, "moment_of_the_cell_μB": 0.97, "largest_move_of_a_slab_atom_Å": 0.23, "wavenumbers_cm-1": "23 30 31 56 80 88 106 152 210 314 402 434 576 733 3423", "structure_Å": "Ti1 0.00 0.00 1.98; I2 -0.44 2.47 2.99; I3 4.36 -1.10 2.79; N4 0.38 -1.78 2.10; H5 0.70 -2.51 2.74; Ti(s) -0.45 2.29 -0.06; Ti(s) 2.15 0.56 -0.11; Ti(s) -2.17 -0.30 -0.11; Ti(s) 0.42 -2.02 0.07; N(s) -0.02 0.13 0.05; Ti(s) 4.56 -1.13 0.00"}}, "notes": ["Another path has a saddle in rev-vdW-DF2, at +0.29 eV from this top."], "run_times": ["a search for a fragment's poses with the learned potential PET-MAD (101 atoms): 468 s on 16 vCPUs (AMD EPYC).", "a search for a step's saddles with the learned potential PET-MAD (101 atoms): 593 s on 16 vCPUs (Intel Xeon).", "rev-vdW-DF2 search for a saddle and its ends in our DFT code, with the learned potential PET-MAD choosing the steps (101 atoms): 2,475 s on 16 vCPUs (AMD EPYC).", "rev-vdW-DF2 relaxation of a slab in our DFT code (96 atoms): 72 s on 16 vCPUs (Intel Xeon).", "rev-vdW-DF2 single point on a slab in our DFT code, with a search for lower electronic states, 2 runs (96 atoms): 50 to 317 s each on 16 vCPUs (AMD EPYC, Intel Xeon).", "r²SCAN+rVV10 single point on a slab in our DFT code, with a search for lower electronic states (96 atoms): 131 s on 16 vCPUs (AMD EPYC).", "optB88-vdW single point on a slab in our DFT code, with a search for lower electronic states (96 atoms): 105 s on 16 vCPUs (Intel Xeon).", "RPBE single point on a slab in our DFT code, with a search for lower electronic states (96 atoms): 47 s on 16 vCPUs (Intel Xeon).", "searches for saddles and their ends with a learned potential, and not DFT (101 atoms): 11 s on one shared H100.", "rev-vdW-DF2 single point on a slab in our DFT code, with a search for lower electronic states (101 atoms): 295 s on 32 vCPUs (Intel Xeon).", "r²SCAN+rVV10 single point on a slab in our DFT code, with a search for lower electronic states (101 atoms): 645 s on 32 vCPUs (Intel Xeon).", "optB88-vdW single point on a slab in our DFT code, with a search for lower electronic states (101 atoms): 241 s on 32 vCPUs (Intel Xeon).", "RPBE single point on a slab in our DFT code, with a search for lower electronic states (101 atoms): 228 s on 32 vCPUs (Intel Xeon).", "rev-vdW-DF2 force constants of an adsorbate by finite differences in our DFT code (101 atoms): 715 s on 16 vCPUs (AMD EPYC)."]}